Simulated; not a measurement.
{"formula": "Np2Mo3Si4", "space_group": "P2_1/c", "property": "orbital make-up of the electronic states", "method": {"name": "r²SCAN, with Löwdin's projections of the states", "program": "our DFT code", "known_error": "In our tests on 61 crystals, our DFT code and VASP agreed within 0.05 eV on a centre and 1 point on a share nine times in ten, but another choice of orbitals often changes a share by 10 to 60% of itself, and typically moves a centre by 0.1 eV, or by 0.3 for an early metal's d and 0.7 for a metal's p."}, "notes": ["Our DFT code projects the states on free atoms' orbitals, made orthogonal by Löwdin's method, and our own script averages over energy, so counts and shares are approximate.", "A shell's centre is the mean energy of the middle 80% of its filled states, over all its element's atoms, and its marks are the means around their 10% and 90% points. Its count includes its share of the bonds, so a formally empty shell has one too.", "Energies are from the Fermi level, and states are counted down to −12 eV, or −17 for Np 6d, Mo 4d and Si 3p. A shell may have gaps between its marks, so its centre is a mean and needn't be a level. Weight in a distant band can pull a mark far out, and the centre too.", "In reality the 5f states of Np are much changed by spin–orbit coupling and by correlation, which are left out, so their figures are only a rough guide.", "Densities of states are of both spins, and are converged to about 5%, except beside narrow peaks and in dips. Those at the Fermi level are averaged over about 0.1 eV, so beside a steep edge they take in its tail.", "The rest of the states lies in shells that aren't named, such as most elements' outer s, or in no orbital, as between the atoms. Most metals' empty p shells aren't projected on, so their neighbours' counts and shares take in part of that weight.", "The d shell of Np is wide enough to take in part of the neighbours' states, so its weight in the filled states and at the Fermi level can be too high.", "The remaining notes are on the crystal's structure and ground state.", "A partly filled 5f shell has several states in r²SCAN, and a calculation can end in one that is up to 0.1 eV per atom above the lowest, with another gap and another ranking of the magnetic orders. In our tests, r²SCAN's volumes for metals with moments on uranium, plutonium or americium ran from 6% too small to 15% too large.", "The ground state's moments on neptunium are the spins alone, without the orbital moments that spin–orbit coupling brings. The real moments on neptunium, and their order, may be quite different, and in many such metals they vanish.", "DFT can miss strong correlation in the 5f bands of neptunium, so the real states at the Fermi level may be quite different.", "r²SCAN can give a metal moments that are too large, or that the real one lacks, and can choose the wrong order."], "values": {"filled_shells": {"Np 6d": {"electrons_per_atom": 2.8, "centre_eV": -3.25, "lower_mark_eV": -8.3, "upper_mark_eV": -0.9}, "Np 5f": {"electrons_per_atom": 4.0, "centre_eV": -0.93, "lower_mark_eV": -2.2, "upper_mark_eV": -0.4}, "Mo 4d": {"electrons_per_atom": 5.3, "centre_eV": -2.5, "lower_mark_eV": -5.6, "upper_mark_eV": -0.7}, "Si 3p": {"electrons_per_atom": 2.6, "centre_eV": -3.43, "lower_mark_eV": -6.1, "upper_mark_eV": -1.5}}, "states_at_the_fermi_level_per_eV_per_atom": 0.55, "mean_states_per_eV_per_atom_in_ranges_from_the_fermi_level": {"−1.5 to 0 eV": 1.0, "−0.3 to 0 eV": 0.48, "0 to 0.3 eV": 0.56, "0 to 1.5 eV": 0.93}, "shares_at_the_fermi_level_percent": {"Mo 4d": 52, "Np 5f": 27, "Np 6d": 9, "Si 3p": 8, "the rest": 4}, "states_at_the_fermi_level_per_eV_per_atom_of_its_element": {"Np 6d": 0.23, "Np 5f": 0.67, "Mo 4d": 0.86, "Si 3p": 0.094}}, "structure": {"cell": {"a": 6.901, "b": 6.919, "c": 6.794, "beta": 109.46}, "sites": [["Np", "4e", 0.3139, 0.1637, 0.4404], ["Mo", "2a", 0, 0, 0], ["Mo", "4e", 0.2506, 0.6671, 0.2472], ["Si", "4e", 0.0015, 0.6324, 0.8686], ["Si", "4e", 0.4082, 0.5447, 0.6241]], "relaxed_in": "r²SCAN", "starting_structure": "a calculated one from the Materials Project"}, "ground_state": {"method": "r²SCAN", "program": "our DFT code", "energy_above_hull_meV_per_atom": 0, "magnetic_order": "ferrimagnetic"}, "notes_on_the_results": {"notes": ["Within 1.5 eV of the Fermi level the density of states, per eV and atom and averaged over about 0.1 eV, is highest (1.51) at +1.45 eV. Within 1.5 eV of the Fermi level it is lowest (0.44) at −0.20 eV."]}, "run_times": {"this_property": ["Our DFT code, r²SCAN single point with density of states (18 atoms, 180 k-points, 10×10×10 k-mesh for the density of states, spin-polarised): 4.0 min on 16 vCPUs (AMD EPYC)."]}}